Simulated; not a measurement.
{"formula": "Ta3Mo", "space_group": "P4/nmm", "property": "relaxed structure and formation energy", "method": {"name": "r²SCAN", "program": "dft", "known_error": "On alloys and other crystals with few anions or none in our tests, it missed measured formation enthalpies by 0.05 eV per atom and volumes by 1.5% on average. Its competing phases and elements may have used any of our builds. Put on one zero, their energies agreed within 0.13 meV per atom in nine of ten, but about one magnetic run in fifty ended in another state."}, "notes": ["A learned potential took the relaxation's first steps, and DFT finished it. No distortion of lower symmetry was looked for, except any that an order of spins or orbitals brings, so the crystal may be unstable against one.", "The values with spin–orbit coupling rest on a further run, with no atom moved. All the others leave it out.", "The hull is built from a list of measured and predicted phases of these elements, in the same method. Most of those were relaxed by a learned potential and then loosely by DFT, which in a few left the potential's cell as it was.", "In our tests the cohesive energies of 22 transition metals missed by 0.4 eV per atom on average, and a compound carries its elements' errors in proportion.", "The states at the Fermi level are averaged over about 0.1 eV.", "A label such as Ta1 counts that element's sites, in the structure's order.", "The formation energy is relative to bcc Ta and bcc Mo."], "values": {"formation_energy_eV_per_atom": -0.109, "energy_above_hull_meV_per_atom": 15, "cohesive_energy_eV_per_atom": 7.48, "band_gap_eV": 0.0, "states_at_fermi_level_per_eV_per_atom": 1.09, "unenhanced_sommerfeld_coefficient_mJ_per_K2_per_mol_of_atoms": 2.56, "density_g_per_cm3": 15.3, "volume_Å3_per_atom": 17.34, "magnetic_order": "none", "formation_energy_with_spin_orbit_eV_per_atom": -0.115, "band_gap_with_spin_orbit_eV": 0.0, "states_at_fermi_level_with_spin_orbit_per_eV_per_atom": 1.08, "dimensions_of_bonding": 3, "is_polar": false, "nearest_neighbours_Å": {"Ta–Mo": 2.77, "Ta–Ta": 2.83}, "neighbours": {"Ta1": "13 Ta (8 at 2.83 to 2.88 and 5 at 3.25 to 3.39 Å) and 1 Mo at 3.31 Å", "Ta2": "5 Mo (4 at 2.77 and 1 at 3.33 Å) and 9 Ta (4 at 2.90, 1 at 3.13 and 4 at 3.25 Å)", "Ta3": "4 Mo at 2.78 Å and 10 Ta at 2.88 to 3.39 Å", "Mo": "10 Ta (8 at 2.77 to 2.78 and 2 at 3.31 to 3.33 Å) and 4 Mo at 3.25 Å"}, "lowest_mixture_of_other_formulas": [{"formula": "Ta5Mo2", "space_group": "C2/m", "share_of_atoms": 0.875, "formation_energy_eV_per_atom": -0.141, "structure_is_from": "Alexandria"}, {"formula": "Ta", "space_group": "P-42_1m", "share_of_atoms": 0.125, "formation_energy_eV_per_atom": -0.01, "lies_below_the_elements_reference": true, "structure_is_from": "the Materials Project"}], "energy_above_that_mixture_meV_per_atom": 15}, "structure": {"origin_choice": 2, "cell": {"a": 3.247, "c": 13.154}, "sites": [["Ta", "2c", 0.25, 0.25, 0.063], ["Ta", "2c", 0.25, 0.25, 0.5673], ["Ta", "2c", 0.25, 0.25, 0.8053], ["Mo", "2c", 0.25, 0.25, 0.3144]], "relaxed_in": "r²SCAN", "before_relaxation": {"source": "a calculated one from the Alexandria database", "space_group": "P4/nmm", "origin_choice": 2, "cell": {"a": 3.262, "c": 13.174}, "sites": [["Ta", "2c", 0.25, 0.25, 0.0629], ["Ta", "2c", 0.25, 0.25, 0.5667], ["Ta", "2c", 0.25, 0.25, 0.806], ["Mo", "2c", 0.25, 0.25, 0.3144]]}}, "notes_on_the_results": {"notes": ["Another structure of this formula, one from Alexandria in space group Immm, lies 8 meV per atom below the crystal. That structure has a formation energy of −0.117 eV per atom and 17.3 Å³ per atom, and is listed with 4 atoms in its primitive cell. On its own mesh of k-points, that structure's gap is zero in r²SCAN.", "No lower state came from starting with parallel or opposed spins."]}, "run_times": {"relaxation_and_ground_state": ["The learned potential PET-MAD, first guess at the structure, which DFT may not use (8 atoms): 13 s on 4 vCPUs (Intel Xeon).", "r²SCAN single point, 17 runs: from 10 s (8 atoms, 256 k-points, spin-polarised, light settings) to 33 s (16 atoms, 128 k-points, spin-polarised, light settings) on 4 vCPUs, summing to 4.4 min.", "r²SCAN single point, 2 runs (16 atoms, 128 k-points, spin-polarised, light settings): 9 to 12 s each on 16 vCPUs (AMD EPYC).", "r²SCAN relaxation (8 atoms, 256 k-points, 6 steps): 16 s on 4 vCPUs (AMD EPYC).", "r²SCAN relaxation (8 atoms, 676 k-points, 5 steps): 15 s on 16 vCPUs (Intel Xeon).", "r²SCAN single point with band energies (8 atoms, 288 k-points, bands at 169 k-points): 15 s on 4 vCPUs (AMD EPYC).", "r²SCAN single point with density of states (8 atoms, 243 k-points, 1,944-point k-mesh for the density of states): 13 s on 4 vCPUs (Intel Xeon).", "r²SCAN+SOC single point with density of states (8 atoms, 243 k-points, 1,944-point k-mesh for the density of states): 38 s on 16 vCPUs (Intel Xeon).", "Together these used 41 vCPU-minutes."]}}